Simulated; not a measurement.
{"formula": "SrPt4Sn12", "space_group": "Im-3", "property": "orbital make-up of the electronic states", "method": {"name": "r²SCAN, with Löwdin's projections of the states", "program": "our DFT code", "known_error": "In our tests on 61 crystals, our DFT code and VASP agreed within 0.05 eV on a centre and 1 point on a share nine times in ten, but another choice of orbitals often changes a share by 10 to 60% of itself, and typically moves a centre by 0.1 eV, or by 0.3 for an early metal's d and 0.7 for a metal's p."}, "notes": ["Our DFT code projects the states on free atoms' orbitals, made orthogonal by Löwdin's method, and our own script averages over energy, so counts and shares are approximate.", "A shell's centre is the mean energy of the middle 80% of its filled states, over all its element's atoms, and its marks are the means around their 10% and 90% points. Its count includes its share of the bonds, so a formally empty shell has one too.", "Energies are from the Fermi level, and states are counted down to −12 eV, or −17 for Sn 5s and Sn 5p. A shell may have gaps between its marks, so its centre is a mean and needn't be a level. Weight in a distant band can pull a mark far out, and the centre too.", "Densities of states are of both spins, and are converged to about 5%, except beside narrow peaks and in dips. Those at the Fermi level are averaged over about 0.1 eV, so beside a steep edge they take in its tail.", "The rest of the states lies in shells that aren't named, such as most elements' outer s, or in no orbital, as between the atoms. Most metals' empty p shells aren't projected on, so their neighbours' counts and shares take in part of that weight.", "The empty d shell of Sr is projected on for the shares, and not for the counts.", "The d shell of Sr is wide enough to take in part of the neighbours' states, so its weight at the Fermi level can be too high.", "These states are calculated without spin–orbit coupling, which would split Pt 5d and Sn 5p.", "The remaining notes are on the crystal's structure and ground state.", "r²SCAN puts grey tin, the reference for Sn, about 0.1 eV per atom too far below white tin, the metal (against the real difference in Mehl et al., arXiv:2010.07168). So a metal's formation energy can be about 0.1 eV too high for each Sn atom, as our fit to measured intermetallics also finds, with a wide scatter. That changes its energy above the hull only where elemental Sn is a competing phase."], "values": {"filled_shells": {"Pt 5d": {"electrons_per_atom": 9.0, "centre_eV": -3.61, "lower_mark_eV": -5.3, "upper_mark_eV": -2.1}, "Sn 5s": {"electrons_per_atom": 1.5, "centre_eV": -7.04, "lower_mark_eV": -9.7, "upper_mark_eV": -2.3}, "Sn 5p": {"electrons_per_atom": 2.6, "centre_eV": -2.85, "lower_mark_eV": -7.3, "upper_mark_eV": -0.5}}, "states_at_the_fermi_level_per_eV_per_atom": 0.45, "mean_states_per_eV_per_atom_in_ranges_from_the_fermi_level": {"−1.5 to 0 eV": 0.57, "−0.3 to 0 eV": 0.44, "0 to 0.3 eV": 0.49, "0 to 1.5 eV": 0.25}, "shares_at_the_fermi_level_percent": {"Sn 5p": 77, "Sn 5s": 7, "Pt 5d": 7, "Sr 4d": 4, "the rest": 5}, "states_at_the_fermi_level_per_eV_per_atom_of_its_element": {"Sr 4d": 0.29, "Pt 5d": 0.13, "Sn 5s": 0.042, "Sn 5p": 0.49}}, "structure": {"cell": {"a": 9.484}, "sites": [["Sr", "2a", 0, 0, 0], ["Pt", "8c", 0.25, 0.25, 0.25], ["Sn", "24g", 0, 0.1586, 0.3451]], "relaxed_in": "r²SCAN", "starting_structure": "a calculated one from the Alexandria database"}, "ground_state": {"method": "r²SCAN", "program": "our DFT code", "energy_above_hull_meV_per_atom": 3, "magnetic_order": "none"}, "notes_on_the_results": {"notes": ["Within 1.5 eV of the Fermi level the density of states, per eV and atom and averaged over about 0.1 eV, is highest (0.73) at −0.90 eV. It stays above half of that from −2.28 to +0.47 eV, which reaches beyond those 1.5 eV. Unaveraged, it is under 0.002, as in a gap or a very light band, from about +1.08 to +1.38 eV."]}, "run_times": {"this_property": ["Our DFT code, r²SCAN single point with density of states, 2 runs (17 atoms, 6×6×6 k-mesh, 10×10×10 k-mesh for the density of states): 26 to 48 s each on 16 vCPUs.", "Of these, the runs added for the analysis of the shells (methods run: r²SCAN) used 6.9 vCPU-minutes.", "Of these, the runs added for the analysis of the Fermi level (methods run: r²SCAN) used 13 vCPU-minutes.", "A calculation may also rest on runs that weren't added for it."]}}